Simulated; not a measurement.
{"formula": "SrZn2Ge2", "space_group": "I4/mmm", "property": "electric field gradients and quadrupole couplings", "method": {"name": "r²SCAN", "program": "dft", "known_error": "In our tests on 74 crystals, 83 quadrupole couplings of various elements lay typically 10% from the measured ones, and within 25% four times in five, though small ones can be far off."}, "notes": ["The gradients are for atoms at rest. Vzz is the tensor's principal value of largest size. A coupling is the size of eQVzz/h, for the isotope's tabulated quadrupole moment Q (Stone, IAEA, INDC(NDS)-0833, 2021).", "The remaining notes are on the crystal's structure and ground state.", "A crystal with this formula and space group has been made, but this one began from another, predicted structure, and needn't have the same arrangement of atoms."], "caution": "Some of these results are doubtful; see the notes after them.", "structure": {"cell": {"a": 4.411, "c": 10.539}, "sites": [["Sr", "2a", 0, 0, 0], ["Zn", "4e", 0, 0, 0.3828], ["Ge", "4d", 0, 0.5, 0.25]], "relaxed_in": "r²SCAN", "starting_structure": "a calculated one from the Alexandria database"}, "values": {"sites": {"Sr": {"Vzz_1e21_V_per_m2": 1.39, "asymmetry": 0.0, "isotope": "87Sr", "quadrupole_coupling_size_MHz": 10.3, "highest_NQR_line_MHz": 1.71}, "Zn": {"Vzz_1e21_V_per_m2": -3.08, "asymmetry": 0.0, "Vzz_axis": "along c (towards a neighbouring Zn)", "isotope": "67Zn", "quadrupole_coupling_size_MHz": 9.09, "highest_NQR_line_MHz": 2.73}, "Ge": {"Vzz_1e21_V_per_m2": -11.7, "asymmetry": 0.0, "isotope": "73Ge", "quadrupole_coupling_size_MHz": 55.4, "highest_NQR_line_MHz": 9.24}}}, "ground_state": {"method": "r²SCAN", "program": "dft", "energy_above_hull_meV_per_atom": 81, "magnetic_order": "none"}, "notes_on_the_results": {"notes": ["At Sr and Ge, a coarser mesh of k-points may change the gradient by up to a quarter, or by 0.04 × 10²¹ V/m² where it is small.", "The remaining notes are on the crystal's structure and ground state.", "The crystal lies 81 meV per atom above another structure of this formula, one built by analogy with a form of SrZn₂Sn₂, in space group P4/nmm."]}, "run_times": {"this_property": ["r²SCAN single point with electric field gradients, 2 runs (5 atoms): 16 s (1,944 k-points) and 28 s (4,000 k-points) on 4 vCPUs (AMD EPYC)."]}}